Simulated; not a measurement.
{"formula": "NiCoPdS4", "space_group": "Imma", "property": "orbital make-up of the electronic states", "method": {"name": "r²SCAN, with Löwdin's projections of the states", "program": "our DFT code", "known_error": "In our tests on 61 crystals, our DFT code and VASP agreed within 0.05 eV on a centre and 1 point on a share nine times in ten, but another choice of orbitals often changes a share by 10 to 60% of itself, and typically moves a centre by 0.1 eV, or by 0.3 for an early metal's d and 0.7 for a metal's p."}, "notes": ["Our DFT code projects the states on free atoms' orbitals, made orthogonal by Löwdin's method, and our own script averages over energy, so counts and shares are approximate.", "A shell's centre is the mean energy of the middle 80% of its filled states, over all its element's atoms, and its marks are the means around their 10% and 90% points. Its count includes its share of the bonds, so a formally empty shell has one too.", "Energies are from the Fermi level, and states are counted down to −12 eV, or −17 for S 3p. A shell may have gaps between its marks, so its centre is a mean and needn't be a level. Weight in a distant band can pull a mark far out, and the centre too.", "Densities of states are of both spins, and are converged to about 5%, except beside narrow peaks and in dips. Those at the Fermi level are averaged over about 0.1 eV, so beside a steep edge they take in its tail.", "The rest of the states lies in shells that aren't named, such as most elements' outer s, or in no orbital, as between the atoms. Most metals' empty p shells aren't projected on, so their neighbours' counts and shares take in part of that weight."], "structure": {"cell": {"a": 6.706, "b": 6.844, "c": 9.568}, "sites": [["Ni", "4a", 0, 0, 0], ["Co", "4c", 0.25, 0.25, 0.25], ["Pd", "4e", 0, 0.25, 0.628], ["S", "8h", 0, 0.0322, 0.2371], ["S", "8i", 0.2231, 0.25, 0.016]], "relaxed_in": "r²SCAN", "starting_structure": "a calculated one from the Alexandria database"}, "values": {"filled_shells": {"Ni 3d": {"electrons_per_atom": 8.5, "centre_eV": -2.86, "lower_mark_eV": -5.0, "upper_mark_eV": -1.5}, "Co 3d": {"electrons_per_atom": 7.7, "centre_eV": -2.07, "lower_mark_eV": -4.8, "upper_mark_eV": -0.8}, "Pd 4d": {"electrons_per_atom": 8.9, "centre_eV": -3.14, "lower_mark_eV": -5.6, "upper_mark_eV": -1.0}, "S 3p": {"electrons_per_atom": 4.5, "centre_eV": -4.39, "lower_mark_eV": -6.7, "upper_mark_eV": -1.2}}, "states_at_the_fermi_level_per_eV_per_atom": 0.37, "mean_states_per_eV_per_atom_in_ranges_from_the_fermi_level": {"−1.5 to 0 eV": 0.75, "−0.3 to 0 eV": 0.49, "0 to 0.3 eV": 0.28, "0 to 1.5 eV": 0.53}, "shares_at_the_fermi_level_percent": {"S 3p": 50, "Pd 4d": 20, "Co 3d": 16, "Ni 3d": 8, "the rest": 6}, "states_at_the_fermi_level_per_eV_per_atom_of_its_element": {"Ni 3d": 0.22, "Co 3d": 0.41, "Pd 4d": 0.52, "S 3p": 0.32}}, "ground_state": {"method": "r²SCAN", "program": "our DFT code", "energy_above_hull_meV_per_atom": 33, "magnetic_order": "none"}, "notes_on_the_results": {"notes": ["Within 1.5 eV of the Fermi level the density of states, per eV and atom and averaged over about 0.1 eV, is highest (1.21) at −1.45 eV. Within 1.5 eV of the Fermi level it is lowest (0.26) at +0.25 eV."]}, "run_times": {"this_property": ["Our DFT code, r²SCAN single point with density of states (14 atoms, 7×7×7 k-mesh, 12×12×12 k-mesh for the density of states): 37 s on 16 vCPUs (AMD EPYC)."]}}